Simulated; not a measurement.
{"material": "amorphous SiO₂/largely crystalline HfO₂ with an oxide layer of 75% Zr and 25% P", "family": "dipole layers between amorphous silica and largely crystalline hafnia", "design": {"dopant": "P", "codopant": "Zr", "share": 75}, "added_cations_1e14_per_cm2": {"P": 1.81, "Zr": 5.44}, "method": "Learned potentials made this structure. NEP89 quenched the two films, and PET-MAD relaxed them, and then, with every mass set to 25 u, melted the middle of the stack at 5000 K, held it at 3200 K for 4.5 ps, cooled it to 1400 K in 9 ps and then to 100 K, and relaxed it. r²SCAN at 500 eV (PAW, Γ point, dipole correction) then relaxed it for up to 12 steps, towards 0.12 eV/Å. Atoms tagged 0 stayed where the potentials put them, and those tagged 2 moved as one body. The undoped stacks' and crystalline oxides' values were calculated beforehand in the DFT code, with the same PAW files. A threshold shift is the vacuum step of a blank, which is the same stack with a layer of HfO₂, less this stack's. In trials with P alone, no chain of bonds joined the silica to the hafnia in 3 of 16 cells. The shift of such a cell is that of two separate faces with the oxide between them, and not of a bonded gate stack.", "check_against_measurements": "This method missed its check: for six elements, differences between mean shifts were 0.32 V off, where 0.25 was allowed and predicting no change gives 0.44. That supports a large change's direction, and not its size. The other quantities are unchecked. No measured shift was compared for P. No measured shift was compared for Zr.", "limits": "There is no silicon channel, gate metal or fixed charge, and the layer was put at the interface by hand. The potentials have no explicit long-range electrostatics. PET-MAD's energies favour large dipoles more than r²SCAN's do, so it probably exaggerates differences between layers. The slab's free faces can set its gap. The melt's height is fixed by an assumed volume for each oxide, which the added thickness mostly repeats.", "note": "This is one small glass. Its step scatters from glass to glass by 0.6 to 1.2 V, depending on the layer, so only the mean of many is a prediction. A state's shares are as the DFT code divides it among the atoms, and another division would give other shares.", "zero_of_the_shifts": "The blank only adds HfO₂ to HfO₂, which should shift nothing, yet its vacuum step lies 0.26 ± 0.05 V from that of the stack with no layer, for an unknown cause. So the zero of these shifts is unsure by about that much, and those from the blank were mostly more negative than the measured ones. This layer's mean shift is negative from the blank and positive from the stack with no layer, so the calculation doesn't show which way it moves a threshold.", "threshold_shift_of_all_cells_V": {"mean": -0.114, "standard_error": 0.075, "cells": 125, "mean_from_the_stack_with_no_layer": 0.138}, "r2SCAN": {"vacuum_step_hafnia_less_silica_eV": -1.878, "slab_gap_eV": 4.402, "highest_filled_state_shares": {"O": 0.93, "Si": 0.0, "Hf": 0.07, "Zr": 0.0, "P": 0.0}, "lowest_empty_state_shares": {"O": 0.41, "Si": 0.0, "Hf": 0.57, "Zr": 0.01, "P": 0.0}, "threshold_shift_V": 0.188, "largest_force_left_eV_per_angstrom": 0.06, "dopants": {"P": {"effective_coordination_number": 3.95, "oxygen_bond_angstrom": 1.536, "share_of_its_oxygens_on_Si": 0.0, "share_of_its_oxygens_on_Hf": 0.88}, "Zr": {"effective_coordination_number": 4.67, "oxygen_bond_angstrom": 2.028, "share_of_its_oxygens_on_Si": 0.28, "share_of_its_oxygens_on_Hf": 0.72}}, "Si_O_Si_bridges": 42, "oxygens_on_one_Si": 12, "O_O_bonds": 0}, "structure_from_the_learned_potentials": {"cell_angstrom": [10.5, 10.5, 30.0], "elements": "O O O O O O O O O Si O O Si Si O Si Si Si O O O O O O O Si O O O O O Si O O O O O O O O O O Si Si Si O Si O O O Si O O O Si Si O O Si Si Si O Si O Si Si O O Si O Si Si O Hf O O O O O O O Hf Hf O O O Hf Hf O Hf O O O Hf Hf O Hf O O O Hf O O O O O O Hf O O O O Hf O O Hf O Hf Hf O O O O Hf O Hf O O O O O Hf O Hf Hf O Hf Hf O Hf O Hf O O Zr Zr O O O O O O O Zr Zr P O O O Zr O O O P O O O Zr O", "tags": "1001000100101011101011011101100011011110001100100000001011101111101100002221211212211121211222111111121212112122211111221221121112222212212221221111111111111111111111111", "positions_angstrom": [[2.624, 2.04, 10.718], [7.977, 2.748, 7.1], [0.426, 9.484, 7.682], [0.741, 0.487, 10.135], [2.584, 2.646, 5.972], [4.185, 0.449, 6.433], [9.515, 9.741, 5.495], [1.792, 5.786, 10.197], [2.039, 4.202, 7.999], [7.746, 1.691, 8.295], [8.492, 9.561, 14.557], [6.371, 1.012, 7.838], [2.224, 0.847, 9.697], [0.568, 9.525, 6.056], [5.678, 4.653, 13.817], [5.182, 4.673, 9.699], [1.335, 5.537, 11.726], [9.56, 9.828, 8.47], [5.456, 0.575, 10.432], [1.297, 8.131, 5.558], [8.432, 6.147, 10.376], [3.158, 10.054, 9.838], [8.597, 4.931, 5.858], [8.269, 7.52, 12.564], [7.432, 2.185, 9.795], [2.327, 2.825, 12.093], [0.085, 3.268, 6.47], [4.99, 0.579, 13.577], [5.272, 5.166, 11.246], [8.351, 9.051, 7.714], [9.152, 0.88, 8.3], [5.559, 10.349, 7.091], [3.655, 3.58, 12.546], [10.484, 6.348, 11.958], [2.138, 6.81, 7.734], [10.459, 9.599, 12.346], [9.292, 9.541, 10.06], [6.076, 2.777, 11.899], [1.1, 3.919, 11.897], [9.245, 4.48, 8.442], [2.243, 1.184, 8.125], [7.773, 6.522, 7.809], [8.889, 6.165, 11.92], [2.474, 7.049, 14.134], [9.147, 3.828, 6.934], [1.614, 5.299, 5.676], [5.187, 4.052, 12.433], [8.038, 7.598, 5.473], [1.598, 0.23, 5.723], [6.657, 4.666, 9.069], [1.607, 3.85, 6.48], [4.051, 5.562, 8.992], [10.165, 6.702, 6.838], [6.602, 9.758, 5.952], [5.93, 2.108, 10.429], [1.216, 6.734, 6.399], [1.841, 1.959, 13.347], [3.886, 7.819, 13.972], [4.74, 9.717, 9.839], [2.69, 1.112, 6.555], [7.762, 8.224, 13.916], [2.361, 6.018, 12.874], [10.045, 0.048, 11.118], [4.954, 8.646, 11.003], [1.136, 9.521, 13.432], [8.066, 5.465, 8.99], [4.868, 3.064, 9.63], [9.406, 1.392, 11.758], [8.619, 6.443, 6.437], [5.19, 9.317, 8.323], [2.451, 5.576, 8.747], [8.099, 9.102, 6.102], [5.624, 3.832, 22.71], [4.154, 7.333, 24.097], [2.858, 2.086, 24.472], [7.306, 3.091, 18.431], [5.301, 9.082, 24.523], [7.568, 5.492, 20.656], [6.348, 8.986, 13.694], [8.153, 3.834, 22.52], [10.094, 2.746, 14.834], [6.74, 5.582, 23.001], [1.49, 2.086, 22.997], [1.648, 2.156, 20.849], [4.205, 9.238, 20.465], [1.179, 8.042, 14.064], [1.491, 9.084, 22.995], [3.596, 6.962, 17.168], [0.052, 2.082, 24.524], [2.918, 0.264, 20.373], [4.914, 4.05, 19.789], [2.859, 9.087, 24.47], [2.858, 5.589, 24.471], [4.154, 0.333, 24.1], [0.526, 2.016, 19.096], [7.977, 4.293, 15.94], [3.158, 3.748, 20.474], [5.398, 0.562, 16.337], [8.063, 1.031, 16.429], [6.604, 0.349, 19.004], [5.503, 2.238, 19.061], [2.904, 7.334, 22.513], [1.683, 8.966, 20.886], [5.299, 5.582, 24.523], [4.058, 0.599, 18.418], [8.108, 5.586, 24.476], [6.918, 2.21, 20.841], [4.446, 9.313, 12.818], [0.374, 3.835, 22.711], [7.265, 7.834, 18.657], [0.375, 7.335, 22.71], [0.052, 9.084, 24.523], [9.405, 7.334, 24.103], [10.043, 6.969, 19.668], [9.765, 3.642, 18.608], [8.242, 3.658, 20.141], [0.097, 1.564, 17.048], [1.412, 1.885, 15.232], [4.153, 3.832, 24.101], [8.154, 0.334, 22.518], [6.88, 9.032, 20.908], [8.11, 2.086, 24.478], [8.156, 7.333, 22.518], [8.78, 2.868, 16.913], [2.226, 5.543, 20.811], [6.741, 2.085, 23.003], [4.175, 1.824, 20.582], [10.066, 8.961, 17.341], [7.701, 7.099, 15.034], [2.904, 0.335, 22.514], [5.626, 0.335, 22.711], [9.407, 0.333, 24.101], [0.375, 0.334, 22.707], [1.489, 5.586, 22.997], [0.418, 8.662, 19.104], [5.301, 2.083, 24.527], [6.742, 9.084, 23.0], [8.001, 0.316, 20.449], [5.628, 7.333, 22.71], [9.404, 3.834, 24.104], [8.11, 9.087, 24.476], [8.266, 7.388, 20.298], [2.901, 3.835, 22.516], [0.051, 5.585, 24.525], [6.598, 0.434, 14.644], [3.073, 7.387, 20.359], [4.246, 9.049, 17.126], [8.54, 4.754, 12.645], [3.092, 5.118, 17.876], [0.668, 10.488, 14.716], [9.332, 9.409, 20.147], [5.289, 6.234, 16.537], [9.407, 1.8, 20.273], [5.718, 8.922, 19.054], [9.629, 10.297, 16.094], [3.135, 3.69, 17.388], [7.556, 1.977, 13.931], [2.137, 7.696, 18.572], [2.86, 0.559, 16.177], [6.591, 5.52, 15.329], [4.605, 7.137, 19.104], [2.457, 6.471, 15.625], [2.339, 3.004, 18.586], [4.076, 0.096, 16.936], [4.513, 3.056, 17.328], [2.358, 3.456, 16.102], [1.33, 0.177, 19.047], [9.034, 2.84, 13.091], [2.534, 9.886, 12.77]]}, "structure_after_r2SCAN": {"cell_angstrom": [10.5, 10.5, 30.0], "elements": "O O O O O O O O O Si O O Si Si O Si Si Si O O O O O O O Si O O O O O Si O O O O O O O O O O Si Si Si O Si O O O Si O O O Si Si O O Si Si Si O Si O Si Si O O Si O Si Si O Hf O O O O O O O Hf Hf O O O Hf Hf O Hf O O O Hf Hf O Hf O O O Hf O O O O O O Hf O O O O Hf O O Hf O Hf Hf O O O O Hf O Hf O O O O O Hf O Hf Hf O Hf Hf O Hf O Hf O O Zr Zr O O O O O O O Zr Zr P O O O Zr O O O P O O O Zr O", "tags": "1001000100101011101011011101100011011110001100100000001011101111101100002221211212211121211222111111121212112122211111221221121112222212212221221111111111111111111111111", "positions_angstrom": [[2.745, 1.852, 10.761], [7.977, 2.748, 7.1], [0.426, 9.484, 7.682], [0.762, 0.417, 10.19], [2.584, 2.646, 5.972], [4.185, 0.449, 6.433], [9.515, 9.741, 5.495], [1.752, 5.703, 10.181], [2.039, 4.202, 7.999], [7.746, 1.691, 8.295], [8.536, 9.138, 14.591], [6.371, 1.012, 7.838], [2.24, 0.748, 9.684], [0.568, 9.525, 6.056], [5.806, 4.458, 13.818], [5.174, 4.63, 9.697], [1.384, 5.308, 11.698], [9.56, 9.828, 8.47], [5.445, 0.508, 10.409], [1.297, 8.131, 5.558], [8.454, 5.971, 10.446], [3.14, 9.928, 9.791], [8.597, 4.931, 5.858], [8.271, 7.099, 12.704], [7.445, 2.149, 9.807], [2.398, 2.59, 12.15], [0.085, 3.268, 6.47], [5.046, 0.234, 13.68], [5.198, 5.006, 11.287], [8.351, 9.051, 7.714], [9.152, 0.88, 8.3], [5.559, 10.349, 7.091], [3.712, 3.313, 12.709], [10.511, 6.036, 12.041], [2.138, 6.81, 7.734], [10.555, 9.219, 12.258], [9.311, 9.45, 10.036], [6.093, 2.62, 11.911], [1.215, 3.691, 11.854], [9.245, 4.48, 8.442], [2.243, 1.184, 8.125], [7.773, 6.522, 7.809], [8.926, 5.815, 11.979], [2.56, 6.668, 14.133], [9.147, 3.828, 6.934], [1.614, 5.299, 5.676], [5.205, 3.875, 12.466], [8.038, 7.598, 5.473], [1.598, 0.23, 5.723], [6.657, 4.666, 9.069], [1.607, 3.85, 6.48], [4.051, 5.562, 8.992], [10.165, 6.702, 6.838], [6.602, 9.758, 5.952], [5.933, 2.032, 10.41], [1.216, 6.734, 6.399], [1.817, 1.677, 13.347], [3.932, 7.503, 14.048], [4.732, 9.649, 9.846], [2.69, 1.112, 6.555], [7.75, 7.809, 14.027], [2.481, 5.773, 12.779], [10.117, -0.186, 11.157], [4.97, 8.557, 10.992], [1.165, 9.085, 13.409], [8.066, 5.465, 8.99], [4.89, 3.014, 9.611], [9.438, 1.06, 11.938], [8.619, 6.443, 6.437], [5.19, 9.317, 8.323], [2.451, 5.576, 8.747], [8.099, 9.102, 6.102], [5.781, 2.874, 22.795], [4.312, 6.374, 24.182], [3.016, 1.127, 24.557], [7.42, 2.264, 18.535], [5.458, 8.124, 24.608], [7.695, 4.56, 20.79], [6.368, 8.603, 13.749], [8.311, 2.876, 22.605], [10.159, 2.26, 15.004], [6.898, 4.624, 23.086], [1.647, 1.127, 23.082], [1.776, 1.239, 20.915], [4.303, 8.333, 20.515], [1.228, 7.626, 14.085], [1.648, 8.126, 23.08], [3.604, 6.193, 17.184], [0.209, 1.124, 24.609], [3.03, -0.642, 20.432], [5.047, 3.14, 19.896], [3.017, 8.129, 24.555], [3.015, 4.63, 24.556], [4.311, -0.626, 24.185], [0.658, 1.162, 19.151], [8.084, 3.766, 16.12], [3.297, 2.821, 20.569], [5.477, -0.254, 16.418], [8.161, 0.476, 16.482], [6.719, -0.584, 19.061], [5.637, 1.333, 19.131], [3.062, 6.376, 22.598], [1.784, 8.049, 20.952], [5.456, 4.623, 24.608], [4.113, -0.206, 18.473], [8.266, 4.627, 24.561], [7.053, 1.253, 20.925], [4.487, 9.002, 12.876], [0.531, 2.877, 22.796], [7.352, 6.849, 18.756], [0.532, 6.376, 22.795], [0.21, 8.126, 24.608], [9.562, 6.376, 24.188], [10.132, 6.073, 19.631], [9.891, 2.843, 18.776], [8.367, 2.74, 20.245], [0.219, 0.875, 17.092], [1.466, 1.317, 15.22], [4.31, 2.873, 24.186], [8.312, -0.624, 22.603], [6.982, 8.089, 20.979], [8.268, 1.128, 24.562], [8.313, 6.375, 22.603], [8.912, 2.278, 17.003], [2.342, 4.61, 20.898], [6.899, 1.126, 23.088], [4.307, 0.908, 20.665], [10.07, 8.34, 17.448], [7.688, 6.743, 15.209], [3.061, -0.624, 22.599], [5.783, -0.624, 22.795], [9.564, -0.626, 24.186], [0.533, -0.624, 22.791], [1.647, 4.627, 23.082], [0.476, 7.814, 19.144], [5.458, 1.125, 24.612], [6.899, 8.125, 23.085], [8.107, -0.625, 20.526], [5.785, 6.375, 22.794], [9.561, 2.875, 24.189], [8.267, 8.128, 24.56], [8.396, 6.451, 20.376], [3.059, 2.876, 22.601], [0.209, 4.626, 24.61], [6.65, 0.014, 14.728], [3.138, 6.476, 20.409], [4.266, 8.251, 17.194], [8.614, 4.385, 12.693], [3.221, 4.328, 17.899], [0.651, 10.006, 14.701], [9.448, 8.449, 20.318], [5.35, 5.56, 16.611], [9.518, 0.83, 20.257], [5.824, 7.979, 19.129], [9.699, 9.691, 16.176], [3.297, 2.886, 17.474], [7.546, 1.65, 14.07], [2.182, 6.824, 18.625], [2.93, -0.207, 16.204], [6.747, 5.035, 15.441], [4.652, 6.27, 19.143], [2.528, 5.913, 15.55], [2.469, 2.197, 18.648], [4.124, -0.704, 16.982], [4.666, 2.242, 17.423], [2.553, 2.694, 16.163], [1.421, -0.691, 19.112], [9.054, 2.482, 13.263], [2.572, 9.545, 12.832]]}, "run_times": ["melt and quench of 2 cells with the learned potential PET-MAD, 64 runs (169 atoms): 2,249 to 5,240 s each on 4 vCPUs (AMD EPYC, Intel Xeon).", "r²SCAN relaxation, 126 runs (169 atoms): 118 to 813 s each on 16 vCPUs (AMD EPYC, Intel Xeon).", "HSE06 single point, 3 runs (169 atoms): 500 to 731 s each on 16 vCPUs (AMD EPYC)."]}